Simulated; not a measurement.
{"formula": "Rb2PbCdCl6", "space_group": "Fm-3m", "property": "Bader charges", "method": {"name": "r²SCAN+rVV10, with Bader's analysis of the density", "program": "our DFT code", "known_error": "In our tests on over 100 crystals, our DFT code's and VASP's mean charges of an element differed by 0.01 e in the median, and by about 0.3 e at most, in perchlorates, where our DFT code's match a calculation with all the electrons."}, "notes": ["A Bader charge is not an oxidation state: in a salt it's usually smaller, and in an alloy it also counts how the atoms share the space.", "Our own script averages the atoms' charges, and gives any maximum of the density on a bond between two like atoms of a non-metal or metalloid to those atoms.", "The values leave out spin–orbit coupling.", "The remaining notes are on the crystal's structure and ground state.", "Without spin–orbit coupling, the gap in r²SCAN+rVV10 of a halide of Tl or Pb is typically about 10% too narrow.", "With spin–orbit coupling a gap in r²SCAN+rVV10 is usually too narrow, so it needn't be nearer the real one than the gap without."], "structure": {"cell": {"a": 10.778}, "sites": [["Rb", "8c", 0.25, 0.25, 0.25], ["Pb", "4a", 0, 0, 0], ["Cd", "4b", 0.5, 0.5, 0.5], ["Cl", "24e", 0.2598, 0, 0]], "relaxed_in": "r²SCAN+rVV10", "starting_structure": "a calculated one from the Alexandria database"}, "values": {"mean_charges_e": {"Rb": 0.91, "Pb": 1.33, "Cd": 1.22, "Cl": -0.73}, "mean_basin_volumes_Å3": {"Rb": 32.6, "Pb": 22.3, "Cd": 15.2, "Cl": 34.8}}, "ground_state": {"method": "r²SCAN+rVV10", "program": "our DFT code", "energy_above_hull_meV_per_atom": 56, "magnetic_order": "none"}, "run_times": {"this_property": ["Our DFT code, r²SCAN+rVV10 single point with Bader charges (10 atoms, 5×5×5 k-mesh): 25 s on 4 vCPUs (Intel Xeon)."]}}